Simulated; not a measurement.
{"formula": "ErV2Ga4", "space_group": "I4/mmm", "property": "plasma frequency and Fermi velocity", "method": {"name": "r²SCAN", "program": "Our DFT code and BoltzTraP2 26.3.1", "known_error": "In our tests on 28 metals, its plasma frequencies missed the measured ones by 13% in the median and were mostly too high, most of all in the magnets Fe and FeSn, at 1.7 and 2.6 times the measured."}, "notes": ["BoltzTraP2 interpolated the bands from 100 irreducible k-points. The sums over the Fermi surface are at 300 K, without spin–orbit coupling. The plasma frequency is Drude's, unscreened. All electrons are taken to have one mean free path λ, which isn't calculated. Correlations that make electrons heavier are left out.", "These are the figures of the magnetic order that is given, and can change much with that order.", "The remaining notes are on the crystal's structure and ground state.", "Er is calculated as trivalent, with its 4f electrons held in the core, so their moment and levels are left out. Its PAW file is pslibrary's, regenerated with an added f projector that was set by agreement with VASP."], "caution": "The crystal's structure or ground state is in some doubt; see the notes after the results.", "values": {"plasma_frequency_eV": 2.64, "rms_fermi_velocity_1e5_m_per_s": 2.91, "resistivity_times_mean_free_path_1e-16_ohm_m2": 22.8, "lowest_plasma_frequency_eV": 2.1, "highest_plasma_frequency_eV": 2.87, "resistivity_times_mean_free_path_along_best_axis_1e-16_ohm_m2": 18.6, "resistivity_times_mean_free_path_along_worst_axis_1e-16_ohm_m2": 42.2}, "structure": {"cell": {"a": 6.576, "c": 5.287}, "sites": [["Er", "2a", 0, 0, 0], ["V", "4d", 0, 0.5, 0.25], ["Ga", "8h", 0.3038, 0.3038, 0]], "relaxed_in": "r²SCAN", "starting_structure": "a measured one from the Crystallography Open Database"}, "ground_state": {"method": "r²SCAN", "program": "our DFT code", "energy_above_hull_meV_per_atom": 0, "magnetic_order_without_4f_moments": "antiferromagnetic"}, "notes_on_the_results": {"notes": ["The plasma frequency is 2.87 eV in the ab plane and 2.10 along c, with a root mean square of 2.64. On their own k-mesh, these sums have 0.51 states per eV and atom at the Fermi level.", "The resistivity times λ is 18.6 × 10⁻¹⁶ Ω m² in the ab plane and 42.2 along c, with a harmonic mean of 22.8.", "The remaining notes are on the crystal's structure and ground state.", "Only some starts reach its moments, and DFT often gives such a metal moments that the real one lacks, so this one's may not be real."]}, "run_times": {"this_property": ["Our DFT code, r²SCAN single point with band energies, 3 runs (14 atoms, 384 k-points, spin-polarised): from 19 s (bands at 42 k-points) to 39 s (bands at 320 k-points) on 16 vCPUs (AMD EPYC), summing to 86 s.", "BoltzTraP2, band interpolation and Boltzmann transport, 2 runs (14 atoms, 14 bands): 4 s (42 irreducible k-points) and 6 s (100 irreducible k-points) on 4 vCPUs (AMD EPYC).", "Together these used 24 vCPU-minutes."]}}